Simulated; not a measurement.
{"material": "amorphous Si₆₈Al₂₆B₆ oxynitride with 18% N", "nominal_atomic_percent": {"Al": 9.67, "B": 2.23, "N": 11.3, "O": 51.49, "Si": 25.3}, "how_its_cells_were_made": "The learned potential PET-MAD-S 1.6 cooled 6 melts of about 100 atoms (starting temperature 4100 to 4500 K) at 110 to 120 K/ps, with its pressure corrected to DFT's, to 45% of their starting temperature, and then to 300 K in a few ps. VASP, in r²SCAN+rVV10 without spin, then relaxed each glass's atoms and volume at 0 K. Springs kept the hot anions from pairing. So fast a quench leaves more disorder than a real glass has, and the composition may really crystallise or unmix.", "caution": "Some of these results are doubtful; see the notes after them.", "cell": "Number 4 of 6. One cell's values scatter about the glass's.", "atoms_in_the_cell": {"Al": 9, "B": 2, "N": 11, "O": 50, "Si": 25}, "structure": {"method": "A learned potential's quench, last relaxed in r²SCAN+rVV10 by our DFT code.", "cubic_cell_side_angstrom": 10.737, "positions_angstrom": {"Al": [[5.1, 3.33, 5.42], [2.03, 6.24, 2.67], [1.75, 4.49, 7.95], [2.75, 8.34, 8.84], [8.57, 7.38, 7.13], [9.84, 1.18, 2.54], [7.29, 0.84, 1.43], [10.06, 7.1, 1.53], [4.45, 0.46, 4.41]], "B": [[6.71, 0.76, 5.25], [9.69, 3.89, 7.43]], "N": [[3.22, 1.57, 0.53], [4.73, 6.75, 5.91], [8.46, 9.25, 7.17], [1.73, 1.48, 9.36], [2.98, 6.82, 4.15], [1.2, 3.76, 0.39], [8.31, 6.35, 5.6], [3.04, 4.25, 9.51], [4.03, 6.97, 8.77], [5.5, 1.54, 5.67], [8.56, 3.82, 6.8]], "O": [[7.4, 1.62, 10.64], [3.81, 9.99, 5.41], [1.19, 10.28, 0.53], [9.82, 8.51, 0.51], [10.58, 9.84, 2.66], [10.17, 8.0, 4.71], [9.42, 0.4, 0.99], [6.23, 10.64, 4.23], [7.78, 8.58, 4.23], [9.57, 6.85, 8.44], [0.44, 3.2, 5.21], [9.55, 4.12, 1.66], [5.49, 5.13, 8.2], [6.31, 1.61, 8.3], [5.32, 8.34, 3.49], [3.45, 3.53, 5.0], [4.32, 3.57, 1.96], [3.6, 1.3, 3.23], [9.82, 0.92, 4.22], [0.48, 2.2, 2.41], [2.13, 2.79, 7.11], [5.17, 5.85, 2.95], [7.16, 9.87, 1.97], [2.54, 6.17, 0.96], [6.9, 4.26, 1.86], [8.77, 0.88, 8.43], [8.48, 4.12, 4.05], [1.04, 8.3, 9.2], [8.21, 2.03, 2.5], [1.79, 1.3, 5.1], [0.04, 6.24, 0.16], [1.89, 10.51, 7.2], [1.06, 4.82, 2.85], [3.88, 1.21, 7.76], [6.98, 10.0, 9.39], [8.9, 6.73, 2.76], [6.33, 4.42, 5.35], [2.48, 8.11, 6.72], [10.39, 0.81, 6.59], [1.32, 5.87, 9.07], [5.72, 10.01, 7.18], [5.17, 5.34, 0.2], [6.67, 7.58, 7.83], [3.22, 9.83, 9.67], [0.8, 7.57, 2.57], [0.06, 3.94, 8.06], [7.85, 0.75, 5.89], [1.46, 9.44, 4.65], [5.68, 1.31, 1.85], [2.21, 5.45, 6.55]], "Si": [[2.97, 6.69, 5.86], [6.66, 9.26, 3.33], [2.38, 9.6, 5.96], [10.44, 9.9, 0.99], [5.38, 4.77, 1.72], [0.39, 3.7, 1.89], [7.95, 4.66, 5.5], [2.05, 2.9, 5.43], [5.25, 6.65, 7.56], [4.23, 1.91, 1.87], [0.42, 8.73, 3.69], [4.42, 5.37, 9.48], [0.12, 1.54, 5.21], [1.68, 5.3, 10.63], [6.94, 9.24, 7.95], [8.75, 7.29, 4.27], [2.38, 2.78, 10.36], [4.69, 6.94, 4.09], [7.4, 0.88, 9.27], [8.96, 0.16, 6.99], [5.33, 0.86, 7.3], [2.4, 0.26, 10.43], [0.11, 7.02, 9.37], [2.28, 1.25, 7.81], [8.24, 3.68, 2.52]]}}, "density": {"method": "The volume that VASP's r²SCAN+rVV10 gave after the learned potential's quench.", "known_error": "It was 4% from the measured density (root mean square) in 45 oxide glasses and dense films.", "g_per_cm3": 2.58}, "thermal_conductivity": {"method": "Calculated by the harmonic theory of Allen and Feldman, in r²SCAN+rVV10 without spin, by our plane-wave PAW DFT code. That relaxed the cell's atoms again at its volume, to 0.003 eV/Å, and found its force constants by perturbation theory, at 500 eV and Γ. They were interpolated to 4×4×4 wavevectors, with the long-ranged forces of the Born charges. A mode's diffusivity sums its couplings to the others by the heat flux, and we gave that sum's delta function a Gaussian's standard deviation of 1.6 meV, which is four spacings of the lower half of the modes. The modes have Bose–Einstein statistics, and the structure is frozen at every temperature. Anharmonicity, the long free paths of sound waves, any electrons' heat and a film's interfaces are left out.", "known_error": "It usually reads low, and it failed its check on films. For about 55 bulk oxide glasses at room temperature, it gave a median 0.8 of the measured value, and 0.65 to 1.1 for eight in ten. About a quarter of those were measured as diffusivities, which we multiplied by our own heat capacities. For 19 oxide and nitride films the median was 0.8 too, but that range was 0.5 to 1.6, and it predicted the changes between one laboratory's films no better than assuming none. In–Zn and In–Ga–Zn oxides read 0.45 to 0.75, and no oxide of Hf or Zr could be checked. Other temperatures are nearly unchecked, and the cold values can be much lower still, as Si₃N₄'s was at 100 K.", "at_300_k_w_per_m_k": 0.949, "along_x_y_and_z_at_300_k_w_per_m_k": [0.926, 0.965, 0.956], "by_temperature_w_per_m_k": {"100 K": 0.42, "150 K": 0.618, "200 K": 0.763, "250 K": 0.869, "300 K": 0.949, "400 K": 1.06, "500 K": 1.13, "600 K": 1.17}}, "dielectric_response": {"method": "Perturbation theory in r²SCAN+rVV10 by our DFT code, on a shifted 2×2×2 mesh, with the ions' part from the harmonic modes at Γ. One soft mode can dominate that part in a cell.", "known_error": "These weren't themselves checked against measurements. In 356 oxide cells both constants were a median 2% above those of a method in VASP, whose static constant erred by about 25% against measured oxides. That one was 1.6 to 1.8 times too high for five of nine films with much La or Zr, and only 0.4 to 0.6 of the four highest measured constants, those of Nb₂O₅, SrTa₂O₆, LaLuO₃ and a bismuth borate.", "electronic_dielectric_constant": 2.63, "static_dielectric_constant": 5.99, "mean_born_charges_e": {"Al": 2.78, "B": 1.91, "N": -2.0, "O": -1.72, "Si": 3.17}}, "notes_on_the_results": {"caution": ["In this cell, as last relaxed in r²SCAN+rVV10 by our DFT code, boron has only two neighbours within 2 Å at 1 of 2 sites. The learned potential's fast quench often leaves such atoms, which a real glass needn't have. In r²SCAN+rVV10, cells with them typically have a harmonic mode at 1,800 to 2,100 cm⁻¹, which cells without them lack."]}, "run_times": ["r²SCAN+rVV10 relaxation, perturbation theory with a field and Allen–Feldman sums in our DFT code (97 atoms): 318 s on 16 vCPUs (AMD EPYC)."]}